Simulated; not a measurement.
{"formula": "Sc4InBiO", "space_group": "Cmcm", "property": "electric field gradients and quadrupole couplings", "method": {"name": "r²SCAN", "program": "dft", "known_error": "In our tests on 74 crystals, none a known magnet or with a U, 83 quadrupole couplings lay typically 10% from the measured ones, but small ones can be far off, and in four salts with nearly degenerate d orbitals Fe's Mössbauer splittings were mostly 1.6 to 3 times too large."}, "notes": ["The gradients are for atoms at rest. Vzz is the tensor's principal value of largest size. A coupling is the size of eQVzz/h, for the isotope's tabulated quadrupole moment Q (Stone, IAEA, INDC(NDS)-0833, 2021, and for Bi arXiv:2503.19488). A site's number counts its element's sites in the structure's order. The gradients are calculated with harder PAW data than usual, which can change the gradients at elements other than Bi by about a tenth.", "Spin–orbit coupling is left out, which can move the gradients at and beside In and Bi. In our tests it moved some heavy elements' by next to nothing, and Bi's in Bi₂Se₃ by over half.", "The gradients are those of the magnetic state, whose order, uneven filling of the orbitals or slight distortion can give a site a gradient or an asymmetry that the structure's symmetry forbids. Where it makes a site's atoms differ, the largest is given. An NQR line leaves out the hyperfine field of that order, which would split it."], "caution": "Some of these results are doubtful; see the notes after them.", "values": {"sites": {"Sc1": {"Vzz_1e21_V_per_m2": 1.58, "asymmetry": 0.03, "isotope": "45Sc", "quadrupole_coupling_size_MHz": 8.43, "highest_NQR_line_MHz": 1.81}, "Sc2": {"Vzz_1e21_V_per_m2": 1.41, "asymmetry": 0.86, "isotope": "45Sc", "quadrupole_coupling_size_MHz": 7.48, "highest_NQR_line_MHz": 1.48}, "Sc3": {"Vzz_1e21_V_per_m2": 3.54, "asymmetry": 0.91, "isotope": "45Sc", "quadrupole_coupling_size_MHz": 18.8, "highest_NQR_line_MHz": 3.68}, "In": {"Vzz_1e21_V_per_m2": -2.57, "asymmetry": 0.13, "isotope": "115In", "quadrupole_coupling_size_MHz": 47.9, "highest_NQR_line_MHz": 7.97}, "Bi": {"Vzz_1e21_V_per_m2": -4.61, "asymmetry": 0.18, "Vzz_axis": "along b (towards a neighbouring Sc)", "isotope": "209Bi", "quadrupole_coupling_size_MHz": 47.0, "highest_NQR_line_MHz": 7.81}, "O": {"Vzz_1e21_V_per_m2": 2.99, "asymmetry": 0.0, "isotope": "17O", "quadrupole_coupling_size_MHz": 1.85, "highest_NQR_line_MHz": 0.556}}}, "structure": {"cell": {"a": 6.124, "b": 15.417, "c": 6.125}, "sites": [["Sc", "4c", 0, 0.0857, 0.25], ["Sc", "4c", 0, 0.4085, 0.25], ["Sc", "8d", 0.25, 0.25, 0], ["In", "4c", 0, 0.8918, 0.25], ["Bi", "4c", 0, 0.6046, 0.25], ["O", "4c", 0, 0.2511, 0.25]], "relaxed_in": "r²SCAN", "starting_structure": "a calculated one from the Alexandria database"}, "ground_state": {"method": "r²SCAN", "program": "dft", "energy_above_hull_meV_per_atom": 81, "magnetic_order": "ferromagnetic"}, "notes_on_the_results": {"notes": ["By Löwdin's projections, Bi's p orbital along the axis of Vzz holds 1.35 electrons, and the two across it 1.32 each on average. These counts move charge from anions to cations, so they compare only between sites with like neighbours, and to about 0.03 electron. In our tests an imbalance of under 0.2 electron followed the gradient poorly.", "At Sc1, Sc2, Sc3, In and O, a coarser mesh of k-points may change the gradient by up to a quarter, or by 0.04 × 10²¹ V/m² where it is small.", "Where the asymmetry is near 1, Vzz's sign and axis say little.", "The remaining notes are on the crystal's structure and ground state.", "DFT often gives a metal weak moments that the real one lacks, so this one's may not be real."]}, "run_times": {"this_property": ["r²SCAN single point with electric field gradients, 2 runs (14 atoms, spin-polarised, 800 eV cutoff): 1.7 min (320 k-points) and 1.9 min (756 k-points) on 16 vCPUs.", "r²SCAN single point (14 atoms, 320 k-points, spin-polarised): 62 s on 16 vCPUs (Intel Xeon).", "Together these used 73 vCPU-minutes."]}}